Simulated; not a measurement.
{"material": "amorphous Si₆₄Al₂₇Ca₉ oxynitride with 23% N", "nominal_atomic_percent": {"Al": 10.42, "Ca": 3.47, "N": 14.13, "O": 47.29, "Si": 24.69}, "how_its_cells_were_made": "The learned potential PET-MAD-S 1.6 cooled 6 melts of about 98 atoms (starting temperature 3500 to 4100 K) at 77 to 90 K/ps, with its pressure corrected to DFT's, to 45% of their starting temperature, and then to 300 K in a few ps. VASP, in r²SCAN+rVV10 without spin, then relaxed each glass's atoms and volume at 0 K. Springs kept the hot anions from pairing. So fast a quench leaves more disorder than a real glass has, and the composition may really crystallise or unmix.", "cell": "Number 1 of 6. One cell's values scatter about the glass's.", "atoms_in_the_cell": {"Al": 10, "Ca": 3, "N": 14, "O": 47, "Si": 25}, "structure": {"method": "A learned potential's quench, last relaxed in r²SCAN+rVV10 by our DFT code.", "cubic_cell_side_angstrom": 10.59, "positions_angstrom": {"Al": [[1.36, 7.84, 5.78], [2.39, 4.42, 8.9], [3.7, 9.06, 6.85], [5.64, 2.27, 7.62], [0.62, 0.05, 6.63], [10.13, 5.5, 5.25], [2.89, 5.59, 6.09], [0.91, 0.22, 2.59], [9.0, 1.64, 10.56], [6.28, 10.44, 1.03]], "Ca": [[1.17, 2.84, 4.07], [3.17, 7.52, 10.16], [6.4, 0.47, 4.91]], "N": [[5.28, 3.04, 3.51], [2.36, 9.89, 3.21], [7.64, 4.56, 2.74], [8.63, 1.03, 1.69], [6.23, 6.38, 7.3], [8.69, 6.46, 5.87], [10.32, 8.91, 5.73], [7.62, 9.2, 1.17], [10.31, 0.8, 3.93], [7.8, 2.17, 4.2], [3.17, 9.6, 8.57], [5.83, 3.75, 8.72], [0.91, 6.07, 6.42], [10.4, 9.51, 1.91]], "O": [[1.25, 8.98, 10.21], [2.46, 3.54, 10.38], [8.06, 3.33, 10.25], [1.74, 7.65, 1.58], [6.11, 1.97, 0.62], [9.67, 7.61, 0.26], [6.35, 7.19, 4.63], [9.8, 5.09, 8.86], [4.43, 9.89, 5.37], [5.43, 9.03, 7.9], [7.04, 1.4, 7.05], [7.36, 7.91, 9.41], [7.8, 8.64, 7.0], [1.67, 7.39, 4.15], [3.19, 1.5, 4.38], [5.31, 5.96, 2.56], [2.25, 0.87, 10.22], [10.07, 7.53, 8.02], [1.25, 3.71, 7.84], [9.71, 4.98, 0.92], [3.72, 2.13, 1.49], [2.87, 3.92, 5.11], [5.61, 0.5, 2.53], [4.14, 5.98, 4.95], [1.0, 1.7, 6.24], [10.33, 3.79, 5.57], [1.31, 1.77, 1.84], [9.2, 0.35, 6.35], [4.97, 1.07, 8.66], [4.04, 7.94, 3.12], [1.62, 6.06, 9.12], [5.84, 4.43, 0.71], [8.3, 9.78, 3.81], [5.12, 9.76, 10.52], [4.89, 2.42, 6.09], [4.8, 6.29, 9.53], [10.37, 2.71, 10.28], [3.68, 4.92, 7.64], [0.57, 10.56, 8.32], [8.46, 0.7, 9.17], [10.16, 5.6, 3.5], [9.45, 2.53, 7.65], [2.12, 9.92, 5.92], [9.9, 3.17, 2.76], [7.42, 6.51, 0.95], [2.94, 7.53, 6.6], [6.76, 4.57, 5.29]], "Si": [[0.33, 6.11, 8.1], [2.34, 2.16, 0.62], [2.43, 8.19, 3.02], [9.05, 1.84, 3.18], [4.7, 10.15, 9.03], [8.77, 9.96, 2.12], [9.6, 4.12, 10.14], [6.39, 3.37, 10.26], [9.34, 4.68, 2.48], [4.94, 6.8, 3.88], [6.92, 3.57, 3.99], [4.07, 2.87, 4.8], [5.16, 2.02, 2.11], [8.03, 7.82, 0.28], [3.08, 10.47, 4.62], [9.21, 7.87, 6.65], [6.67, 7.92, 7.97], [8.52, 1.22, 7.62], [9.51, 10.19, 4.85], [0.38, 8.37, 0.86], [1.78, 10.24, 9.3], [6.56, 5.43, 1.75], [5.2, 5.35, 8.32], [7.02, 6.13, 5.74], [0.22, 2.96, 6.88]]}}, "density": {"method": "The volume that VASP's r²SCAN+rVV10 gave after the learned potential's quench.", "known_error": "It was 4% from the measured density (root mean square) in 45 oxide glasses and dense films.", "g_per_cm3": 2.85}, "thermal_conductivity": {"method": "Calculated by the harmonic theory of Allen and Feldman, in r²SCAN+rVV10 without spin, by our plane-wave PAW DFT code. That relaxed the cell's atoms again at its volume, to 0.003 eV/Å, and found its force constants by perturbation theory, at 500 eV and Γ. They were interpolated to 4×4×4 wavevectors, with the long-ranged forces of the Born charges. A mode's diffusivity sums its couplings to the others by the heat flux, and we gave that sum's delta function a Gaussian's standard deviation of 1.6 meV, which is four spacings of the lower half of the modes. The modes have Bose–Einstein statistics, and the structure is frozen at every temperature. Anharmonicity, the long free paths of sound waves, any electrons' heat and a film's interfaces are left out.", "known_error": "It usually reads low, and it failed its check on films. For about 55 bulk oxide glasses at room temperature, it gave a median 0.8 of the measured value, and 0.65 to 1.1 for eight in ten. About a quarter of those were measured as diffusivities, which we multiplied by our own heat capacities. For 19 oxide and nitride films the median was 0.8 too, but that range was 0.5 to 1.6, and it predicted the changes between one laboratory's films no better than assuming none. In–Zn and In–Ga–Zn oxides read 0.45 to 0.75, and no oxide of Hf or Zr could be checked. Other temperatures are nearly unchecked, and the cold values can be much lower still, as Si₃N₄'s was at 100 K.", "at_300_k_w_per_m_k": 1.12, "along_x_y_and_z_at_300_k_w_per_m_k": [1.1, 1.04, 1.24], "by_temperature_w_per_m_k": {"100 K": 0.488, "150 K": 0.729, "200 K": 0.904, "250 K": 1.03, "300 K": 1.12, "400 K": 1.25, "500 K": 1.33, "600 K": 1.37}}, "dielectric_response": {"method": "Perturbation theory in r²SCAN+rVV10 by our DFT code, on a shifted 2×2×2 mesh, with the ions' part from the harmonic modes at Γ. One soft mode can dominate that part in a cell.", "known_error": "These weren't themselves checked against measurements. In 356 oxide cells both constants were a median 2% above those of a method in VASP, whose static constant erred by about 25% against measured oxides. That one was 1.6 to 1.8 times too high for five of nine films with much La or Zr, and only 0.4 to 0.6 of the four highest measured constants, those of Nb₂O₅, SrTa₂O₆, LaLuO₃ and a bismuth borate.", "electronic_dielectric_constant": 2.87, "static_dielectric_constant": 7.11, "mean_born_charges_e": {"Al": 2.74, "Ca": 2.42, "N": -2.14, "O": -1.82, "Si": 3.23}}, "run_times": ["r²SCAN+rVV10 relaxation, perturbation theory with a field and Allen–Feldman sums in our DFT code (99 atoms): 329 s on 16 vCPUs (AMD EPYC)."]}